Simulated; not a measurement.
{"material": "amorphous Si₅₄Al₃₁Zr₈Ca₇ oxynitride with 48% N", "family": "silicate glasses and oxynitrides", "design": {"base": "Si", "second": "Al", "second_percent": 31, "third": "Ca", "third_percent": 7, "fourth": "Zr", "fourth_percent": 8, "nitrogen": 48}, "nominal_atomic_percent": {"Al": 12.75, "Ca": 2.88, "N": 28.26, "O": 30.61, "Si": 22.21, "Zr": 3.29}, "method": "One cell of this glass, which learned potentials quenched from the melt and DFT then relaxed. One cell's values scatter about the glass's. Springs kept the hot anions from pairing. So fast a quench leaves more disorder than a real glass has, and the composition may really crystallise or unmix. VASP then calculated the cells in r²SCAN+rVV10 at one k-point, without spin. A cell counts as relaxed if no force is over 0.15 eV/Å. A learned potential proposes how the ions follow a strain or a field, and directions in which it slides are pinned. That can leave one cell's modulus a fifth too high. The moduli are Voigt's averages, an upper bound. Neighbours are counted within 1.32 times the cation's usual distance to its three nearest anions, and their means are over the cations. The mean bond length averages each kind of bond's median. The formation energy is from the elements' crystals and molecules, whose runs had their own cutoff and k-meshes, with no correction. The electrons' responses are plain r²SCAN's. The spectrum is of independent electrons on a finer mesh, with the empty bands raised by HSE06's shift. Tauc's line is fitted where α is 30,000 to 200,000 per cm, and no gap is given where it ends well below the cells' lowest transitions. The index is at 633 nm, from ε∞ in a finite field, with that spectrum's dispersion.", "check_against_measurements": {"summary": "Against measurements on dense films and bulk glasses of oxides and oxynitrides, this method's mean error, and its root-mean-square error in a change, were: density 1% low and 5% (45 cases); Young's modulus 18% low and 21% (29 cases); index 1% high and 3% (34 cases); dielectric constant κ 3% low and 37% (76 cases); Tauc gap 13% low and 23% (31 cases, and 1 with no value). Over amorphous materials of all sorts, they were 1% high and 2% for 50 bond lengths, and 1% high and 13% for 53 coordination numbers. No formation energy or thermal conductivity was compared.", "properties": {"density": {"bar": "met", "least_change_taken_as_resolved": "12%"}, "Young's modulus": {"bar": "missed, with an error in a change of 21% (23% among films), against a bar of 11% and 64% for predicting no change", "least_change_taken_as_resolved": "26%"}, "refractive index": {"bar": "missed, with an error in a change of 4.1% among films, against a bar of 3.5% and 19% for predicting no change", "least_change_taken_as_resolved": "7%"}, "dielectric constant κ": {"bar": "missed, with an error in a change of 37% (45% among films), against a bar of 15% and 90% for predicting no change", "least_change_taken_as_resolved": "45%"}, "Tauc gap": {"bar": "missed, with an error in a change of 23%, against a bar of 9% and 39% for predicting no change", "least_change_taken_as_resolved": "26%"}, "mean bond length": {"bar": "missed, with an error in a change of 2.7% among films, against a bar of 2% and 22% for predicting no change", "least_change_taken_as_resolved": "4%"}, "mean coordination number": {"bar": "missed, with an error in a change of 13% (15% among films), against a bar of 10% and 69% for predicting no change", "least_change_taken_as_resolved": "17%"}}}, "atoms_in_the_cell": {"Al": 13, "Ca": 3, "N": 27, "O": 30, "Si": 21, "Zr": 3}, "density_g_per_cm3": 3.16, "youngs_modulus_gpa": 156.512, "mean_coordination": 4.475, "mean_bond_length_angstrom": 1.879, "formation_energy_ev_per_atom": -2.202, "static_dielectric_constant": 9.436, "refractive_index": 1.865, "tauc_gap_ev": 4.384, "bulk_modulus_gpa": 116.096, "shear_modulus_gpa": 61.362, "electronic_dielectric_constant": 3.391, "hse06_gap_between_levels_at_gamma_ev": 4.177, "failures": [], "structure_from_the_learned_potential": {"cubic_cell_side_angstrom": 10.488, "positions_angstrom": {"Al": [[1.552, 0.103, 7.706], [4.801, 4.106, 5.928], [7.821, 10.343, 2.047], [7.068, 6.362, 5.113], [1.957, 3.609, 4.369], [9.247, 2.6, 2.916], [6.117, 1.629, 9.996], [4.91, 4.722, 3.389], [0.057, 5.191, 1.812], [7.886, 3.48, 5.842], [4.733, 10.453, 2.481], [2.586, 4.732, 0.788], [1.018, 8.255, 1.752]], "Ca": [[7.714, 6.582, 8.084], [9.321, 2.114, 9.013], [4.032, 9.256, 9.416]], "N": [[1.486, 5.06, 5.349], [1.649, 6.907, 6.963], [9.104, 4.227, 2.177], [5.197, 5.876, 4.91], [6.89, 5.607, 1.076], [6.179, 2.84, 6.224], [6.999, 1.163, 8.453], [3.886, 3.518, 4.401], [8.61, 8.985, 3.048], [2.348, 1.928, 3.139], [8.829, 4.682, 9.477], [6.308, 8.922, 8.363], [10.193, 7.137, 9.033], [2.465, 2.838, 0.442], [6.574, 3.934, 3.187], [7.845, 6.485, 3.415], [4.782, 8.641, 5.834], [5.057, 7.482, 0.564], [4.056, 0.363, 4.222], [5.084, 1.792, 2.345], [5.939, 5.147, 9.328], [3.61, 4.662, 7.28], [2.312, 10.171, 6.11], [10.269, 7.496, 4.78], [7.47, 7.878, 6.048], [10.337, 6.901, 2.088], [6.889, 2.971, 0.452]], "O": [[2.493, 1.016, 8.865], [0.198, 1.176, 7.453], [4.48, 2.918, 9.148], [0.179, 9.115, 0.471], [1.073, 2.392, 5.33], [1.284, 9.41, 3.027], [4.734, 0.597, 6.941], [2.67, 7.343, 4.54], [7.016, 10.45, 6.094], [0.859, 4.686, 8.186], [0.059, 1.935, 1.906], [3.62, 9.504, 1.512], [8.163, 7.947, 0.252], [10.31, 8.92, 7.02], [9.092, 2.781, 4.648], [6.235, 9.623, 2.316], [7.242, 0.127, 0.216], [0.836, 5.126, 0.194], [7.764, 5.178, 6.149], [2.457, 7.193, 1.442], [8.95, 9.66, 9.072], [4.696, 7.674, 3.132], [1.766, 9.037, 8.654], [3.597, 5.373, 9.933], [4.566, 0.843, 10.318], [9.992, 0.479, 5.087], [4.274, 5.039, 1.704], [7.829, 1.556, 2.524], [9.042, 2.766, 6.956], [1.518, 4.219, 2.418]], "Si": [[10.129, 1.921, 6.018], [6.526, 2.601, 2.111], [0.79, 7.967, 7.913], [1.942, 5.202, 7.023], [7.346, 4.495, 10.259], [3.985, 1.986, 3.624], [5.202, 5.804, 0.378], [3.364, 1.884, 9.851], [10.368, 5.394, 9.33], [4.287, 7.37, 4.743], [3.872, 7.916, 1.695], [1.284, 6.776, 5.262], [6.248, 1.284, 6.893], [1.562, 2.52, 1.814], [4.411, 4.51, 8.76], [9.382, 7.453, 3.305], [7.35, 10.054, 9.095], [3.941, 10.185, 5.795], [9.554, 8.446, 10.052], [7.696, 5.023, 2.521], [6.32, 8.953, 6.638]], "Zr": [[1.538, 0.308, 4.31], [6.938, 7.725, 1.807], [9.108, 9.115, 5.459]]}}, "structure_relaxed_by_dft": {"cubic_cell_side_angstrom": 10.484, "positions_angstrom": {"Al": [[1.548, 0.103, 7.704], [4.805, 4.108, 5.923], [7.81, 10.343, 2.037], [7.071, 6.364, 5.116], [1.96, 3.603, 4.357], [9.243, 2.597, 2.932], [6.107, 1.642, 9.982], [4.91, 4.724, 3.383], [0.058, 5.191, 1.816], [7.877, 3.486, 5.858], [4.72, 10.454, 2.451], [2.582, 4.756, 0.798], [1.031, 8.251, 1.75]], "Ca": [[7.715, 6.592, 8.097], [9.313, 2.106, 9.016], [4.036, 9.264, 9.409]], "N": [[1.487, 5.051, 5.341], [1.649, 6.898, 6.952], [9.104, 4.224, 2.18], [5.2, 5.87, 4.917], [6.891, 5.611, 1.075], [6.172, 2.843, 6.232], [6.989, 1.156, 8.446], [3.891, 3.518, 4.399], [8.592, 8.975, 3.028], [2.355, 1.93, 3.139], [8.83, 4.684, 9.469], [6.313, 8.916, 8.363], [10.197, 7.135, 9.027], [2.463, 2.844, 0.443], [6.57, 3.936, 3.186], [7.841, 6.485, 3.414], [4.773, 8.638, 5.825], [5.057, 7.481, 0.55], [4.061, 0.356, 4.206], [5.085, 1.795, 2.342], [5.936, 5.141, 9.318], [3.609, 4.648, 7.277], [2.3, 10.182, 6.099], [10.256, 7.487, 4.781], [7.462, 7.88, 6.048], [10.34, 6.903, 2.093], [6.884, 2.975, 0.447]], "O": [[2.505, 1.005, 8.864], [0.204, 1.192, 7.458], [4.493, 2.906, 9.159], [0.195, 9.11, 0.468], [1.059, 2.392, 5.312], [1.278, 9.395, 3.038], [4.722, 0.59, 6.933], [2.672, 7.325, 4.529], [7.005, 10.447, 6.093], [0.866, 4.687, 8.183], [0.061, 1.922, 1.93], [3.595, 9.49, 1.504], [8.162, 7.933, 0.243], [10.324, 8.925, 7.015], [9.075, 2.777, 4.665], [6.217, 9.624, 2.286], [7.264, 0.144, 0.218], [0.836, 5.131, 0.197], [7.76, 5.184, 6.164], [2.461, 7.158, 1.444], [8.953, 9.656, 9.068], [4.703, 7.659, 3.123], [1.785, 9.031, 8.644], [3.593, 5.367, 9.927], [4.569, 0.832, 10.331], [9.965, 0.48, 5.097], [4.277, 5.038, 1.702], [7.827, 1.559, 2.523], [9.024, 2.76, 6.973], [1.521, 4.219, 2.42]], "Si": [[10.112, 1.929, 6.021], [6.524, 2.605, 2.107], [0.804, 7.959, 7.909], [1.944, 5.195, 7.011], [7.345, 4.497, 10.259], [3.992, 1.986, 3.623], [5.201, 5.801, 0.368], [3.365, 1.877, 9.859], [10.369, 5.393, 9.325], [4.29, 7.359, 4.741], [3.874, 7.903, 1.686], [1.277, 6.768, 5.251], [6.235, 1.286, 6.89], [1.563, 2.517, 1.817], [4.411, 4.501, 8.754], [9.376, 7.455, 3.303], [7.35, 10.05, 9.097], [3.928, 10.179, 5.777], [9.557, 8.44, 10.046], [7.697, 5.022, 2.524], [6.307, 8.95, 6.639]], "Zr": [[1.518, 0.323, 4.303], [6.939, 7.728, 1.806], [9.102, 9.111, 5.477]]}}, "run_times": ["melt and quench on the learned potential PET-MAD-S 1.6 (with VASP's single points, to correct its pressure), 6 runs (97 to 102 atoms): 3,071 to 6,749 s each on 4 vCPUs (AMD EPYC, Intel Xeon).", "r²SCAN+rVV10 relaxation in VASP, 6 runs (97 to 102 atoms): 285 to 573 s each on 16 vCPUs (AMD EPYC).", "r²SCAN response to a field in VASP, 4 runs (97 to 102 atoms): 928 to 1,617 s each on 16 vCPUs (AMD EPYC).", "r²SCAN+rVV10 force constants in VASP, 4 runs (97 to 102 atoms): 465 to 506 s each on 16 vCPUs (AMD EPYC).", "r²SCAN+rVV10 elastic constants in VASP, 6 runs (97 to 102 atoms): 695 to 1,427 s each on 16 vCPUs (AMD EPYC).", "HSE06 levels in VASP, 4 runs (97 to 102 atoms): 126 to 212 s each on 16 vCPUs (AMD EPYC, Intel Xeon).", "r²SCAN optical spectrum in VASP, 4 runs (97 to 102 atoms): 449 to 605 s each on 16 vCPUs (AMD EPYC)."]}